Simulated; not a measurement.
{"formula": "NbV2Ru3", "space_group": "Pmma", "property": "electric field gradients and quadrupole couplings", "method": {"name": "r²SCAN", "program": "dft", "known_error": "In our tests on 74 crystals, none a known magnet or with a U, 83 quadrupole couplings lay typically 10% from the measured ones, but small ones can be far off, and in four salts with nearly degenerate d orbitals Fe's Mössbauer splittings were mostly 1.6 to 3 times too large."}, "notes": ["The gradients are for atoms at rest. Vzz is the tensor's principal value of largest size. A coupling is the size of eQVzz/h, for the isotope's tabulated quadrupole moment Q (Stone, IAEA, INDC(NDS)-0833, 2021). A site's number counts its element's sites in the structure's order.", "The gradients are those of the magnetic state, whose order, uneven filling of the orbitals or slight distortion can give a site a gradient or an asymmetry that the structure's symmetry forbids. Where it makes a site's atoms differ, the largest is given. An NQR line leaves out the hyperfine field of that order, which would split it.", "The remaining notes are on the crystal's structure and ground state.", "r²SCAN can give a metal moments that are too large, or that the real one lacks, and can choose the wrong order."], "caution": "Some of these results are doubtful; see the notes after them.", "structure": {"cell": {"a": 13.067, "b": 2.993, "c": 4.396}, "sites": [["Nb", "2e", 0.25, 0, 0.1785], ["V", "4i", 0.0733, 0, 0.6839], ["Ru", "2f", 0.25, 0.5, 0.6801], ["Ru", "4j", 0.0872, 0.5, 0.1883]], "relaxed_in": "r²SCAN", "starting_structure": "a calculated one from the Open Quantum Materials Database"}, "values": {"sites": {"Nb": {"Vzz_1e21_V_per_m2": 2.12, "asymmetry": 0.68, "Vzz_axis": "along c", "isotope": "93Nb", "quadrupole_coupling_size_MHz": 16.4, "highest_NQR_line_MHz": 2.63}, "V": {"Vzz_1e21_V_per_m2": -1.0, "asymmetry": 0.81, "isotope": "51V", "quadrupole_coupling_size_MHz": 1.25, "highest_NQR_line_MHz": 0.25}, "Ru1": {"Vzz_1e21_V_per_m2": 4.79, "asymmetry": 0.12, "isotope": "101Ru", "quadrupole_coupling_size_MHz": 53.3, "highest_NQR_line_MHz": 15.9}, "Ru2": {"Vzz_1e21_V_per_m2": -3.41, "asymmetry": 0.45, "isotope": "101Ru", "quadrupole_coupling_size_MHz": 37.9, "highest_NQR_line_MHz": 11.0}}}, "ground_state": {"method": "r²SCAN", "program": "dft", "energy_above_hull_meV_per_atom": 66, "magnetic_order": "antiferromagnetic"}, "notes_on_the_results": {"notes": ["By Löwdin's projections, Nb's d orbitals hold 4.19 electrons, and dxy + dx²−y² − (dxz + dyz)/2 − dz² is +0.07, with z along the axis of Vzz. These counts move charge from anions to cations, so they compare only between sites with like neighbours, and to about 0.03 electron. A positive imbalance makes Vzz more positive, but uneven p orbitals, which aren't counted, often outweigh it.", "At V, Ru1 and Ru2, a coarser mesh of k-points may change the gradient by up to a quarter, or by 0.04 × 10²¹ V/m² where it is small.", "Where the asymmetry is near 1, Vzz's sign and axis say little.", "The remaining notes are on the crystal's structure and ground state.", "Another structure of this formula, one from OQMD in space group P4/mmm, lies 54 meV per atom below the crystal."]}, "run_times": {"this_property": ["r²SCAN single point with electric field gradients, 2 runs (24 atoms, spin-polarised): 72 s (528 k-points) and 86 s (264 k-points) on 16 vCPUs.", "r²SCAN single point (24 atoms, 264 k-points, spin-polarised): 2.0 min on 16 vCPUs (Intel Xeon).", "Together these used 74 vCPU-minutes."]}}